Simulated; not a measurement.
{"formula": "InTa3O9", "space_group": "P2_1/m", "property": "spin–orbit splittings at the band edges", "method": {"name": "r²SCAN with spin–orbit coupling", "program": "dft", "known_error": "In our tests on 11 semiconductors with no atom heavier than tellurium, r²SCAN's split-off energies were typically 5% under the measured ones (in Carrier and Wei, arXiv:cond-mat/0403409), while its gaps are usually too narrow, and its spin splittings have had only one test against measurement (Sakano et al., arXiv:1205.3005)."}, "notes": ["The bands, and so the gap, were made self-consistent with spin–orbit coupling, with no atom moved.", "The crystal has an inversion, which with time reversal keeps every level twofold, so no band's spins are split.", "Coordinates of k are in the reciprocal axes of the conventional cell.", "The remaining notes are on the crystal's structure and ground state.", "In a wide-gap oxide of Ti, V, Nb, Ta, Mo or W, the gap in r²SCAN is typically 0 to 15% below the measured edge of absorption, by our tests."], "caution": "The crystal's structure or ground state is in some doubt; see the notes after the results.", "values": {"r²SCAN_gap_without_the_coupling_eV": 3.49, "r²SCAN_gap_with_the_coupling_eV": 3.48, "valence_top_at": "Γ", "conduction_bottom_at": "zone-boundary point k = (0.5, 0, −0.5)", "valence_spin_splitting_meV": 0, "valence_spin_splitting_coefficient_α_eV_Å": 0, "conduction_spin_splitting_meV": 0, "conduction_spin_splitting_coefficient_α_eV_Å": 0}, "structure": {"cell": {"a": 5.126, "b": 7.393, "c": 8.279, "beta": 91.99}, "sites": [["In", "2e", 0.0268, 0.25, 0.4411], ["Ta", "2a", 0, 0, 0], ["Ta", "4f", 0.474, 0.0078, 0.6964], ["O", "2e", 0.1083, 0.25, 0.9766], ["O", "2e", 0.3244, 0.25, 0.6502], ["O", "2e", 0.3955, 0.25, 0.3177], ["O", "4f", 0.15, 0.5691, 0.7854], ["O", "4f", 0.2552, 0.5527, 0.4718], ["O", "4f", 0.3287, 0.5601, 0.1204]], "relaxed_in": "r²SCAN", "starting_structure": "a calculated one from the Materials Project"}, "ground_state": {"method": "r²SCAN", "program": "dft", "energy_above_hull_meV_per_atom": 55, "magnetic_order": "none"}, "notes_on_the_results": {"notes": ["Without the coupling, neither edge is a threefold level that lies clear of the other bands, so no split-off energy is given.", "The remaining notes are on the crystal's structure and ground state.", "Learned potentials relaxed some other structures of this formula and put them higher, and DFT didn't calculate them, so one may still be lower."]}, "run_times": {"this_property": ["r²SCAN+SOC single point with band energies (26 atoms, 36 k-points, with a search for the band edges over many further k-points): 22 s on 16 vCPUs (AMD EPYC)."]}}